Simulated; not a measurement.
{"formula": "Cu2SnS3", "space_group": "Cc", "property": "point defect", "of": {"defect": "Fe on Sn's site"}, "method": {"name": "r²SCAN supercell at one k-point, searched from several starting structures in PBEsol, corrected for its size, and set against HSE06's band edges", "program": "VASP 6.6.1, with our DFT code for the band edges and the permittivity, and pydefect 0.10.1 for the correction", "known_error": "Twenty-nine levels of Ti to Cu, nearly all in tetrahedral semiconductors, were 0.2 eV from measured ones on average, but both in gaps of over 3.5 eV were 0.8 too high; formation energies were 0.5 eV off for Schottky and Frenkel pairs, nearly all in halides, and a like calculation of neutral oxygen vacancies was 0.8 eV off; those tests had no host whose gap r²SCAN closes."}, "notes": ["Charges from 0 to −4 were calculated, in a supercell of 48 atoms whose images lie 10.2 Å apart. There, at one mean-value k-point, away from Γ, VASP relaxed 24 defect structures with PBEsol, and then, with r²SCAN, the best at each charge that the defect held. A relaxation stops, often at its first step in the second functional, once it is predicted to gain under 4 meV more in the first or 8 meV in the second, and that gain is counted. One that runs out of steps may have up to 50 meV left. The size correction (after Kumagai and Oba) uses a static permittivity of 13.9 to 14.7 by axis, from our DFT code's perturbation theory with r²SCAN. That functional gives this crystal next to no gap, so the permittivity is a rough one, from a coarse k-mesh that avoids the points of high symmetry.", "Where Fe has a partly filled d or f shell, its levels are less sure, since r²SCAN misplaces such a shell.", "Only the nearest neighbours are listed, so longer bonds may be left out.", "The values leave out spin–orbit coupling.", "The remaining notes are on the crystal's structure and ground state.", "r²SCAN puts Cu's and Ag's filled d levels too high, so such a compound's gap is typically 0.6 to 1.1 eV too narrow, and can close."], "caution": "Some of these results are doubtful; see the notes after them.", "structure": {"cell": {"a": 6.642, "b": 11.502, "c": 6.665, "beta": 109.64}, "sites": [["Cu", "4a", 0, 0.0819, 0], ["Cu", "4a", 0.0098, 0.2477, 0.4995], ["Sn", "4a", 0.0211, 0.4072, 0.0168], ["S", "4a", 0.371, 0.0904, 0.1171], ["S", "4a", 0.3756, 0.2606, 0.6352], ["S", "4a", 0.4062, 0.4155, 0.1353]], "relaxed_in": "r²SCAN", "starting_structure": "a measured one from the Crystallography Open Database"}, "values": {"host_band_gap_eV": 0.57, "stable_charges": [0, -1], "further_charges_may_be_stable": true, "transition_levels": [{"charges": "0/-1", "above_valence_band_eV": null, "below_conduction_band_eV": null}], "formation_energy_with_fermi_level_at_valence_band_top_eV": {"0": null, "-1": 0.75, "-2": 1.95}, "formation_energy_with_fermi_level_in_mid_gap_eV": 0.46, "growth_for_these_energies": {"favours_the_defect": "most", "chemical_potentials_from_elements_at_0_K_eV": {"Fe": -0.82, "Sn": -0.47}, "in_equilibrium_with": ["the phases into which the crystal would decompose, in its place", "solid Cu₃SnS₄ from Alexandria", "solid CuFeS₂ from the Materials Project"]}, "unpaired_electrons": {"-1": 5}}, "ground_state": {"method": "r²SCAN", "program": "our DFT code", "energy_above_hull_meV_per_atom": 19, "magnetic_order": "none"}, "notes_on_the_results": {"notes": ["Aligned by the mean electrostatic potential, HSE06's valence-band top lies 0.61 eV below r²SCAN's, and its conduction-band bottom 0.06 eV below r²SCAN's, whose gap is 0.02 eV with the supercell's settings. Since its bands meet or nearly do, r²SCAN's edges needn't be the same states as HSE06's, so whatever rests on them is rough. Unless it is said below, a deep level stays put while those edges move, so its depth changes by that edge's shift.", "The level (0/−1) isn't given: a further hole may well be held like the one before it, but this method can't show how deeply. It isn't known whether the defect can turn positive.", "At a charge of −1, with five unpaired electrons and 78% of the atoms' spin on one Fe, it has 4 S at 2.26 to 2.38 Å, where Sn had 4 S at 2.41 to 2.52 Å.", "These energies put the crystal 19 meV per atom above its competing phases of other formulas, which is within the functional's error, so it is taken as level with them, which narrows the chemical potentials' range or fixes them.", "These further numbers aren't settled. By r²SCAN's own states, at 0, −1, −2, −3 and −4, (0/−1) lies 0.50 eV inside the valence band.", "These numbers aren't settled, and are only for information. With the Fermi level at the valence-band top, the formation energy came out at 0.58 eV or less at a charge of 0. A bound isn't a run's energy, but that of the next charge with a weakly bound carrier added.", "With the Fermi level at the valence-band top, the formation energy is 4.75 eV at a charge of −4. By these runs that charge is never stable, and in a larger cell the defect may not keep it."]}, "run_times": {"this_property": ["Our DFT code, r²SCAN single point, 2 runs (12 atoms): 12 s (36 k-points) and 23 s (180 k-points) on 4 vCPUs (AMD EPYC).", "Our DFT code, HSE06 single point with band energies, 2 runs (12 atoms, 4×4×4 k-mesh): 2.0 min (bands at 4 k-points) and 2.3 min (bands at 5 k-points) on 16 vCPUs (AMD EPYC).", "Our DFT code, HSE06 single point (12 atoms, 4×4×4 k-mesh): 76 s on 16 vCPUs (AMD EPYC).", "Our DFT code, r²SCAN single point with band energies (12 atoms, 84 k-points, bands at 4 k-points): 12 s on 4 vCPUs (AMD EPYC).", "Our DFT code, r²SCAN DFPT permittivity and Born charges with their ground state (12 atoms, 36 k-points): 3.0 min on 16 vCPUs (AMD EPYC).", "Our DFT code, r²SCAN DFPT Γ-point phonons with their ground state (12 atoms, 36 k-points): 22 min on 16 vCPUs (AMD EPYC).", "pydefect, finite-size charge corrections, 24 runs: 2 to 3 s each on 4 vCPUs (AMD EPYC), summing to 65 s.", "Its runs, timed or not, include those on the perfect crystal, and any on an element, but not those behind its hull of competing phases."]}}